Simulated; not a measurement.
{"formula": "CaMgAu", "space_group": "P4/nmm", "property": "plasma frequency and Fermi velocity", "method": {"name": "r²SCAN", "program": "The DFT code and BoltzTraP2 26.3.1", "known_error": "In our tests on 28 metals, its plasma frequencies missed the measured ones by 13% in the median and were mostly too high, most of all in the magnets Fe and FeSn, at 1.7 and 2.6 times the measured."}, "notes": ["BoltzTraP2 interpolated the bands from 147 irreducible k-points. The sums over the Fermi surface are at 300 K, without spin–orbit coupling. The plasma frequency is Drude's, unscreened. All electrons are taken to have one mean free path λ, which isn't calculated. Correlations that make electrons heavier are left out."], "caution": "The crystal's structure or ground state is in some doubt; see the notes after the results.", "structure": {"origin_choice": 2, "cell": {"a": 4.339, "c": 7.628}, "sites": [["Ca", "2c", 0.25, 0.25, 0.355], ["Mg", "2a", 0.75, 0.25, 0], ["Au", "2c", 0.25, 0.25, 0.7692]], "relaxed_in": "r²SCAN", "starting_structure": "a calculated one from the Alexandria database"}, "values": {"plasma_frequency_eV": 5.3, "rms_fermi_velocity_1e5_m_per_s": 6.91, "resistivity_times_mean_free_path_1e-16_ohm_m2": 12.9, "lowest_plasma_frequency_eV": 4.13, "highest_plasma_frequency_eV": 5.79, "resistivity_times_mean_free_path_along_best_axis_1e-16_ohm_m2": 10.8, "resistivity_times_mean_free_path_along_worst_axis_1e-16_ohm_m2": 20.6}, "ground_state": {"method": "r²SCAN", "program": "dft", "energy_above_hull_meV_per_atom": 26, "magnetic_order": "none"}, "notes_on_the_results": {"notes": ["The plasma frequency is 5.79 eV in the ab plane and 4.13 along c, with a root mean square of 5.30. On their own k-mesh, these sums have 0.54 states per eV and atom at the Fermi level.", "The resistivity times λ is 10.8 × 10⁻¹⁶ Ω m² in the ab plane and 20.6 along c, with a harmonic mean of 12.9.", "The remaining notes are on the crystal's structure and ground state.", "The crystal lies 26 meV per atom above another structure of this formula, one from OQMD in space group Pnma."]}, "run_times": {"this_property": ["r²SCAN single point with band energies, 2 runs (6 atoms, 294 k-points): 9 s (bands at 60 k-points) and 10 s (bands at 147 k-points) on 4 vCPUs (AMD EPYC).", "r²SCAN single point with band energies (6 atoms, 294 k-points, bands at 320 k-points): 8 s on 16 vCPUs (Intel Xeon).", "BoltzTraP2, band interpolation and Boltzmann transport, 2 runs (6 atoms, 5 bands): 8 s (60 irreducible k-points) and 8 s (147 irreducible k-points) on 4 vCPUs (AMD EPYC).", "Together these used 4.5 vCPU-minutes."]}}